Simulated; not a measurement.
{"formula": "K2LiPO4", "space_group": "C2/m", "property": "spin–orbit splittings at the band edges", "method": {"name": "r²SCAN with spin–orbit coupling", "program": "dft", "known_error": "In our tests on 11 semiconductors with no atom heavier than tellurium, r²SCAN's split-off energies were typically 5% under the measured ones (in Carrier and Wei, arXiv:cond-mat/0403409), while its gaps are usually too narrow, and its spin splittings have had only one test against measurement (Sakano et al., arXiv:1205.3005)."}, "notes": ["The bands, and so the gap, were made self-consistent with spin–orbit coupling, with no atom moved.", "The crystal has an inversion, which with time reversal keeps every level twofold, so no band's spins are split.", "The remaining notes are on the crystal's structure and ground state.", "The gap in r²SCAN is typically 20 to 30% too narrow, by our tests."], "structure": {"cell": {"a": 8.097, "b": 7.445, "c": 7.279, "beta": 90.08}, "sites": [["K", "4g", 0, 0.2189, 0], ["K", "4i", 0.2985, 0, 0.3152], ["Li", "4h", 0, 0.1847, 0.5], ["P", "4i", 0.285, 0, 0.7381], ["O", "4i", 0.1085, 0, 0.6546], ["O", "4i", 0.2744, 0, 0.9499], ["O", "8j", 0.1216, 0.3307, 0.3282]], "relaxed_in": "r²SCAN", "starting_structure": "a guess, made by putting other elements into another crystal's structure, and relaxing or resizing it with learned potentials"}, "values": {"r²SCAN_gap_without_the_coupling_eV": 5.73, "r²SCAN_gap_with_the_coupling_eV": 5.73, "valence_top_at": "Γ", "conduction_bottom_at": "Γ", "valence_spin_splitting_meV": 0, "valence_spin_splitting_coefficient_α_eV_Å": 0, "conduction_spin_splitting_meV": 0, "conduction_spin_splitting_coefficient_α_eV_Å": 0}, "ground_state": {"method": "r²SCAN", "program": "dft", "energy_above_hull_meV_per_atom": 0, "magnetic_order": "none"}, "notes_on_the_results": {"notes": ["Without the coupling, neither edge is a threefold level that lies clear of the other bands, so no split-off energy is given."]}, "run_times": {"this_property": ["r²SCAN+SOC single point with band energies (16 atoms, 45 k-points, with a search for the band edges over many further k-points): 18 s on 16 vCPUs (Intel Xeon)."]}}